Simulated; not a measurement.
{"formula": "Ba4Ni3C5", "space_group": "C2/m", "property": "band gap", "method": {"name": "HSE06, without phonons or spin–orbit coupling", "program": "dft", "known_error": "In our tests HSE06 closed several narrow gaps, of up to 0.3 eV, and an optical one of 0.75 eV. A zero can also be false where the real crystal has a lower symmetry."}, "structure": {"cell": {"a": 11.74, "b": 4.018, "c": 10.65, "beta": 106.72}, "sites": [["Ba", "4i", 0.0972, 0, 0.3944], ["Ba", "4i", 0.2499, 0, 0.8458], ["Ni", "2a", 0, 0, 0], ["Ni", "4i", 0.4651, 0, 0.1544], ["C", "2b", 0, 0.5, 0], ["C", "4i", 0.3476, 0, 0.3801], ["C", "4i", 0.408, 0, 0.296]], "relaxed_in": "r²SCAN", "starting_structure": "a calculated one, made by putting other elements into a structure from the Materials Project or the Crystallography Open Database and relaxing it with the learned potential PET-OMat"}, "values": {"band_gap_eV": 0.0}, "ground_state": {"method": "r²SCAN", "program": "dft", "energy_above_hull_meV_per_atom": 37, "band_gap_eV": 0.0, "magnetic_order": "none"}, "run_times": {"this_property": ["HSE06 single point with band energies (12 atoms, 80 k-points, bands at 12 k-points): 31 s on 16 vCPUs (AMD EPYC)."]}}